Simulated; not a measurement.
{"formula": "Sc2SeS2", "space_group": "Immm", "property": "thermal expansion", "method": {"name": "the quasi-harmonic approximation to first order (Grüneisen's relation), by finite displacements in r²SCAN", "program": "The DFT code for the forces and stresses, with our own scripts for the phonons and their sums", "known_error": "In our test of r²SCAN on 31 insulators without moments, mostly simple and all bonded in three dimensions, the mean coefficient near 300 K was typically 9% from the measured one, and nine in ten were within 20%, while the seven whose axes were compared, all uniaxial, were typically 1 × 10⁻⁶/K off along an axis and 4 at worst, which a crystal that expands more may exceed."}, "notes": ["The phonons are frozen waves at 7 special wavevectors, in supercells of up to 20 atoms, with the crystal pulled and pushed by up to 0.8%.", "The modes and the stiffness are kept as at 0 K, so above 300 K a real crystal's coefficient usually rises further than these do.", "The full quasi-harmonic approximation, which lets the crystal soften as it swells and here, as a simplification, takes each frequency as a straight line in the strain, tends to overshoot in insulators.", "The listed modes are at the volume of 0 K, and their Grüneisen parameters are for pressure from all sides. A single mode's is less sure than a group's, above all at a low frequency.", "Left out are defects, melting and other changes of phase, and any anharmonicity beyond the modes' shift with strain.", "A mean coefficient is over the directions, and at one temperature unless a range is named. The bulk moduli are Reuss's bound. Those at 0 and 300 K are the static lattice's at those temperatures' volumes, so they have only the softening that comes from swelling. The modes are grouped by frequency, and their Grüneisen parameters are weighted by heat capacity. Those, the thermal pressures and any compliances are at the volume of 0 K with zero-point motion, and the mean coefficient is the thermal pressure over three times the modulus there.", "Wavevectors q are in the reciprocal axes of the conventional cell.", "The remaining notes are on the crystal's structure and ground state.", "The gap in r²SCAN is typically 20 to 30% too narrow, by our tests."], "caution": "Some of these results are doubtful; see the notes after them.", "values": {"mean_linear_expansion_at_300_K_1e-6_per_K": 9.6, "expansion_by_axis_at_300_K_1e-6_per_K": {"a": 10.1, "b": 6.5, "c": 12.3}, "thermal_pressure_by_axis_at_300_K_MPa_per_K": {"a": 1.9, "b": 1.8, "c": 1.5}, "compliances_at_0_K_per_TPa": {"S11": 8.32, "S22": 6.79, "S33": 14.3, "S12": -1.07, "S13": -2.58, "S23": -2.34}, "mean_linear_expansion_by_temperature_1e-6_per_K": {"100 K": 5.1, "200 K": 8.6, "300 K": 9.6, "400 K": 10.1, "500 K": 10.3, "700 K": 10.5, "1000 K": 10.6, "1300 K": 10.6}, "mean_linear_expansion_from_300_to_1000_K_1e-6_per_K": 10.3, "fully_quasi_harmonic_expansion_at_300_K_1e-6_per_K": 10.0, "mean_gruneisen_parameter_at_300_K": 1.01, "mean_frequency_by_third_of_the_modes_cm-1": {"lowest": 105, "middle": 205, "highest": 302}, "gruneisen_parameter_by_third_of_the_modes": {"lowest": 0.6, "middle": 1.4, "highest": 1.1}, "part_of_mean_expansion_by_third_of_the_modes_1e-6_per_K": {"lowest": 2.1, "middle": 4.5, "highest": 3.1}, "thermal_pressure_at_300_K_MPa_per_K": 1.7, "zero_point_swelling_percent_of_volume": 0.5, "volume_at_300_K_Å3_per_atom": 23.07, "density_at_300_K_g_per_cm3": 3.35, "static_bulk_modulus_GPa": 58, "bulk_modulus_at_0_K_GPa": 57, "bulk_modulus_at_300_K_GPa": 57, "heat_capacity_at_constant_pressure_at_300_K_J_per_K_mol_atoms": 23.0, "specific_heat_at_300_K_J_per_g_K": 0.493, "calculated_wavevectors": [{"at": "q = (0, 0, 1/2)", "percent_of_zone": 12.5, "modes_as_cm-1_and_gruneisen_parameter": [[33, 0.4], [50, 2.0], [67, 0.7], [74, -0.3], [128, 1.9], [146, 1.6], [171, 2.49], [181, 0.64], [233, 0.88], [234, 0.81], [244, 0.66], [269, 2.23], [309, 0.87], [324, 1.28], [352, 0.48]]}, {"at": "q = (0, 1/2, 0)", "percent_of_zone": 12.5, "modes_as_cm-1_and_gruneisen_parameter": [[57, -0.5], [79, 0.2], [82, 0.7], [131, 1.4], [169, 2.3], [173, 0.81], [195, 2.02], [211, 1.24], [214, 1.74], [238, 0.87], [240, 0.76], [294, 0.88], [329, 0.93], [341, 1.09], [353, 0.83]]}, {"at": "q = (1/4, 0, 1/4)", "percent_of_zone": 12.5, "modes_as_cm-1_and_gruneisen_parameter": [[57, 0.1], [80, 1.3], [89, -0.1], [129, 0.8], [141, 1.4], [150, 0.9], [185, 0.86], [192, 1.61], [200, 1.64], [256, 0.62], [273, 0.91], [275, 2.12], [278, 0.95], [316, 1.39], [339, 0.53]]}, {"at": "q = (1/4, 0, 3/4)", "percent_of_zone": 12.5, "modes_as_cm-1_and_gruneisen_parameter": [[59, -0.1], [86, 0.1], [87, 0.1], [114, 0.4], [142, 1.3], [149, 1.5], [183, 1.84], [205, 1.58], [208, 1.09], [254, 0.65], [272, 0.85], [275, 2.1], [281, 0.76], [305, 0.57], [315, 1.39]]}, {"at": "q = (1/4, 1/2, 1/4)", "percent_of_zone": 25.0, "modes_as_cm-1_and_gruneisen_parameter": [[55, -0.6], [105, 0.5], [119, 0.3], [146, 1.4], [174, 1.4], [187, 1.69], [191, 1.87], [213, 1.27], [219, 1.06], [244, 1.15], [271, 1.24], [293, 0.96], [294, 0.98], [333, 0.98], [348, 0.85]]}, {"at": "q = (1/2, 0, 0)", "percent_of_zone": 12.5, "modes_as_cm-1_and_gruneisen_parameter": [[57, -0.2], [120, 0.4], [122, 0.8], [127, 0.7], [134, 1.2], [162, 1.2], [182, 1.49], [195, 1.2], [205, 1.47], [266, 0.7], [268, 0.62], [274, 1.01], [293, 1.74], [294, 1.73], [306, 0.76]]}, {"at": "q = (1/2, 1/2, 1/2)", "percent_of_zone": 12.5, "modes_as_cm-1_and_gruneisen_parameter": [[54, -0.5], [132, 0.2], [149, 1.2], [150, 0.5], [172, 2.22], [194, 1.94], [194, 1.17], [219, 1.07], [220, 1.16], [242, 1.34], [242, 1.45], [298, 1.09], [319, 0.9], [328, 0.9], [329, 0.89]]}]}, "structure": {"cell": {"a": 3.765, "b": 5.112, "c": 11.86}, "sites": [["Sc", "4i", 0, 0, 0.1631], ["Se", "2b", 0, 0.5, 0.5], ["S", "4j", 0.5, 0, 0.3098]], "relaxed_in": "r²SCAN", "starting_structure": "a calculated one, made by putting other elements into a structure from the Materials Project or the Crystallography Open Database and relaxing it with the learned potential PET-OMat"}, "ground_state": {"method": "r²SCAN", "program": "dft", "energy_above_hull_meV_per_atom": 13, "magnetic_order": "none"}, "notes_on_the_results": {"notes": ["As a check, a set that samples the zone more coarsely (4 special wavevectors, in supercells of up to 20 atoms) gives a mean coefficient of 9.9 × 10⁻⁶/K and a mean Grüneisen parameter of 1.03, both at 300 K. Along an axis the two sets' coefficients differ by up to 1.3 × 10⁻⁶/K. Both sets were chosen from the lattice alone, since none of the learned potentials could guide the choice.", "In the coarser set of wavevectors, the Grüneisen parameters of the groups of modes differ by up to 0.06, and their mean frequencies by up to 2%.", "Modes with a negative Grüneisen parameter cancel 2% of what the rest adds to the mean coefficient. In the coarser set that share is 3%.", "In DFT the crystal has no imaginary mode at the wavevectors that were calculated for these numbers, at the volume that it has at rest. But in the learned potentials PET-OMAD, PET-MAD and PET-OMat, which relax the structure in place of DFT, the crystal has imaginary modes of 25i, 31i and 30i cm⁻¹ at rest or under a slight strain. None of the distortions that DFT tried, which a separate search in learned potentials chose and which were frozen in with nothing relaxed, lowers its energy by as much as 0.3 meV per atom. If it has a very soft mode after all, so few wavevectors miss what that adds.", "A separate calculation of its harmonic spectrum, by frozen waves, found no imaginary mode at its own wavevectors."]}, "run_times": {"this_property": ["The learned potential PET-OMAD, relaxation, and quasi-harmonic phonons in supercells (5-atom unit cell): 53 s on 4 vCPUs (Intel Xeon).", "The learned potential PET-MAD, relaxation, and quasi-harmonic phonons in supercells (5-atom unit cell): 71 s on 4 vCPUs (Intel Xeon).", "The learned potential PET-OMat, relaxation, and quasi-harmonic phonons in supercells (5-atom unit cell): 55 s on 4 vCPUs (Intel Xeon).", "The learned potential PET-MAD, search for soft phonons and shears in small supercells, with nothing relaxed (5-atom unit cell, 25 irreducible q-points): 38 s on 4 vCPUs (Intel Xeon).", "The learned potential PET-OMat, search for soft phonons and shears in small supercells, with nothing relaxed (5-atom unit cell, 25 irreducible q-points): 29 s on 4 vCPUs (Intel Xeon).", "r²SCAN single point, 4 runs: from 12 s (5 atoms, 320 k-points) to 34 s (20 atoms, 80 k-points) on 4 vCPUs (Intel Xeon), summing to 79 s.", "r²SCAN single point, 2 runs (20 atoms, 90 k-points): 13 to 20 s each on 16 vCPUs (Intel Xeon).", "r²SCAN single point, 22 runs: from 4 s (5 atoms, 320 k-points) to 14 s (5 atoms, 200 k-points) on 4 vCPUs, summing to 3.2 min.", "r²SCAN single point, 174 runs (20 atoms): from 11 s (48 k-points) to 70 s (60 k-points) on 16 vCPUs, summing to 76 min.", "Together these used 21 vCPU-hours."]}}